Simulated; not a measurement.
{"material": "Pm-3m HoHg(100) on Fm-3m HoS(100)", "family": "joints between two conductors", "design": {"substrate": "HoS", "film": "HoHg", "fit": 1}, "method": "One abrupt interface between two stoichiometric slabs in vacuum, at 0 K, with the film strained to the substrate. Each crystal was relaxed beforehand in r²SCAN+rVV10 in VASP. The learned potential PET-MAD ranked its faces and endings, and with D3 chose the arrangement, and but for a ferromagnet set the film's thinning and inner displacements and each slab's far face, which DFT holds as they are. r²SCAN+rVV10 in our DFT code (PAW, 480 eV, dipole correction) relaxed up to 6 Å on each side of the interface, and the same atoms of each slab alone, for up to three pairs of endings. The values are those of the pair with the highest work of separation less what its two cuts cost in the potential.", "check_against_measurements": {"summary": "The works were compared with published values for 30 pairs. The 6 pairs of solid elements, whose values rest on estimated surface energies, were 0.27 J/m² off (root mean square), but the 24 of a metal on a carbide, nitride or boride, mostly measured as liquid drops and then raised by 28% (the median by which the solid metals' calculated surface energies exceed their liquids' measured surface tensions), were 1.3 J/m² too high on average, and their differences hardly beat predicting none (1.15 against 1.26 J/m²). The work functions of 41 faces, nearly all of elements, were 0.31 eV off, and 0.11 eV too low on average. Works between other compounds, and the distance, are unchecked. About a fifth of the library was added after this comparison: most of its magnets, ordered alloys and semimetals, every crystal of over 24 atoms, and those with Pr, Nd or a noble gas.", "properties": {"work of separation": {"bar": "missed, with an error in a change of 1.18 J/m², against a bar of 0.45 and 1.44 for predicting no change", "least_change_taken_as_resolved": "1.45 J/m²"}, "contact potential": {"bar": "missed, with an error in a change of 0.41 eV, against a bar of 0.30 and 0.82 for predicting no change", "least_change_taken_as_resolved": "0.45 eV"}}}, "warnings": ["The 4f electrons of Ho are held in the core, as for a trivalent atom.", "Nothing tests whether the two crystals would react, or whether this interface could be grown. Other faces, endings or oxygen contents can give very different values."], "caution": "Some of these results are doubtful; see the notes after them.", "substrate": {"formula": "HoS", "space_group": "Fm-3m", "lattice_lengths_A": [5.457, 5.457, 5.457], "face": "(100)", "cells_in_the_ending": 1, "outer_planes_before_relaxing": "HoS, HoS at 2.7 Å", "bare_work_function_eV": 2.41}, "film": {"formula": "HoHg", "space_group": "Pm-3m", "lattice_lengths_A": [3.66, 3.66, 3.66], "face": "(100)", "cells_in_the_ending": 1, "outer_planes_before_relaxing": "Ho, Hg at 1.8 Å", "bare_work_function_eV": 3.4}, "fit": "9 cells of HoHg(100) on 8 of HoS(100), with [001] along [001], in 119.1 Å² and 152 atoms; the film is strained by −0.6% and −0.6% in the plane and +0.8% along its normal", "values": {"work_of_separation_J_per_m2": 1.42, "shortest_distance_across_A": 2.72, "contact_potential_eV": 0.99}, "standard_errors": {}, "definitions": {"work_of_separation_J_per_m2": "The energy to part the interface into two relaxed slabs, with the film still strained.", "shortest_distance_across_A": "The shortest distance between an atom of the substrate and one of the film.", "contact_potential_eV": "The film's work function less the substrate's, on the bare faces that join."}, "search": ["the learned potential PET-MAD, with D3's dispersion, relaxed 32 placings of 2 pairs of endings, and has a work of separation of 1.29 J/m² for this one", "HoS ends, before relaxing and in one cell of its face, in HoS, HoS at 2.7 Å", "HoHg ends, before relaxing and in one cell of its face, in Ho, Hg at 1.8 Å", "the potential has no spin, and was given Y in place of Ho"], "other_endings": ["in the same DFT with HoHg ending in Hg, Ho at 1.8 Å, which ranks 0.08 J/m² behind: contact potential +1.96 eV and work of separation 1.34 J/m²"], "bonding": "shortest distance across 2.72 Å (Ho–S, the film's atom first); contacts within 1.17 times their covalent radii and 0.7 Å of both atoms' shortest: Ho–S 10.1 per nm² at 2.72–3.41 Å, Ho–Ho 7.6 per nm² at 3.40–3.88 Å", "structure": {"cell_A": [[7.718, 7.718, 0.0], [-7.718, 7.718, 0.0], [0.0, 0.0, 40.32]], "symbols": "Ho S Ho S Ho S Ho S Ho S Ho S Ho S Ho S Ho S Ho S Ho S Ho S Ho S Ho S Ho S Ho S Ho S Ho S Ho S Ho S Ho S Ho S Ho S Ho S Ho S Ho S Ho S Ho S Ho S Ho S Ho S Ho S Ho S Ho S Ho S Ho S Ho S Ho S Ho S Ho S Hg Ho Hg Ho Hg Ho Hg Ho Hg Ho Hg Ho Hg Ho Hg Ho Hg Ho Hg Ho Hg Ho Hg Ho Hg Ho Hg Ho Hg Ho Hg Ho Hg Ho Hg Ho Hg Ho Hg Ho Hg Ho Hg Ho Hg Ho Hg Ho Hg Ho Hg Ho Hg Ho Hg Ho Hg Ho Hg Ho Hg Ho Hg Ho Hg Ho Hg Ho Hg Ho Hg Ho", "substrate_atoms": 80, "positions_from_the_learned_potential_A": [[-3.86, 3.86, 6.95], [-1.93, 5.79, 6.63], [-1.93, 5.79, 9.51], [-3.86, 3.86, 9.58], [-3.86, 3.86, 12.3], [-1.93, 5.79, 12.3], [-1.93, 5.79, 15.14], [3.86, 11.58, 15.04], [3.85, 11.56, 17.75], [-1.92, 5.8, 18.0], [-3.86, 7.72, 6.95], [-1.93, 9.65, 6.63], [-1.93, 9.65, 9.51], [-3.86, 7.72, 9.58], [-3.86, 7.72, 12.3], [-1.93, 9.65, 12.3], [-1.92, 9.64, 15.14], [-3.86, 7.72, 15.01], [-3.9, 7.72, 17.69], [-1.91, 9.63, 18.0], [-0.0, 0.0, 6.95], [1.93, 1.93, 6.63], [-5.79, 9.65, 9.51], [-0.0, 0.0, 9.58], [0.0, 0.0, 12.3], [1.93, 1.93, 12.3], [-5.78, 9.65, 15.07], [-7.72, 7.72, 15.11], [-7.71, 7.72, 17.98], [-5.77, 9.66, 17.8], [-0.0, 3.86, 6.95], [1.93, 5.79, 6.63], [1.93, 5.79, 9.51], [-0.0, 3.86, 9.58], [0.0, 3.86, 12.3], [1.93, 5.79, 12.3], [1.93, 5.8, 15.14], [-0.0, 3.87, 15.02], [0.0, 3.82, 17.7], [1.91, 5.81, 18.0], [-0.0, 7.72, 6.95], [1.93, 9.65, 6.63], [1.93, 9.65, 9.51], [-0.0, 7.72, 9.58], [0.0, 7.72, 12.3], [1.93, 9.65, 12.3], [1.93, 9.64, 15.14], [0.0, 7.72, 15.06], [-0.01, 7.71, 17.81], [1.91, 9.62, 18.0], [-0.0, 11.58, 6.95], [-5.79, 5.79, 6.63], [1.93, 13.51, 9.51], [-0.0, 11.58, 9.58], [0.0, 11.58, 12.3], [1.93, 13.51, 12.3], [-5.78, 5.78, 15.07], [0.0, 11.57, 15.01], [0.0, 11.61, 17.69], [-5.77, 5.77, 17.8], [3.86, 3.86, 6.95], [5.79, 5.79, 6.63], [-1.93, 13.51, 9.51], [3.86, 3.86, 9.58], [3.86, 3.86, 12.3], [5.79, 5.79, 12.3], [-1.93, 13.5, 15.07], [3.86, 3.86, 15.05], [-3.85, 11.58, 17.75], [-1.93, 13.5, 17.81], [3.86, 7.72, 6.95], [-1.93, 1.93, 6.63], [5.79, 9.65, 9.51], [3.86, 7.72, 9.58], [3.86, 7.72, 12.3], [5.79, 9.65, 12.3], [-1.93, 1.94, 15.07], [3.86, 7.72, 15.01], [3.91, 7.72, 17.69], [-1.94, 1.94, 17.8], [5.15, 7.71, 33.69], [2.58, 7.71, 31.98], [5.15, 7.72, 30.09], [2.58, 7.71, 28.2], [5.15, 7.71, 26.35], [2.55, 7.7, 24.49], [4.94, 7.71, 22.6], [2.48, 7.71, 20.7], [0.01, 2.56, 33.69], [5.15, 10.28, 31.98], [0.01, 2.57, 30.09], [-2.56, 2.57, 28.2], [0.01, 2.57, 26.35], [5.15, 10.28, 24.43], [0.01, 2.78, 22.62], [-2.31, 2.31, 20.51], [2.58, 5.13, 33.69], [0.01, 5.13, 31.98], [2.58, 5.15, 30.09], [0.01, 5.14, 28.2], [2.58, 5.14, 26.35], [0.01, 5.17, 24.49], [2.71, 5.03, 22.31], [0.02, 5.22, 20.73], [0.01, 12.85, 33.69], [-2.56, 12.85, 31.98], [0.01, 12.86, 30.09], [-2.56, 12.86, 28.2], [0.01, 12.86, 26.35], [-2.57, 12.85, 24.43], [0.01, 12.65, 22.61], [-2.3, 13.1, 20.52], [-5.14, 7.71, 33.69], [0.01, 15.42, 31.98], [-5.14, 7.72, 30.09], [-7.71, 7.71, 28.2], [-5.14, 7.71, 26.35], [0.01, 15.42, 24.6], [-4.93, 7.71, 22.62], [-7.71, 7.71, 21.47], [-2.57, 10.28, 33.69], [-5.14, 10.28, 31.98], [-2.56, 10.29, 30.09], [-5.14, 10.28, 28.2], [-2.56, 10.28, 26.35], [-5.13, 10.29, 24.43], [-2.68, 10.4, 22.31], [-5.4, 10.02, 20.51], [2.58, 10.28, 33.69], [0.01, 10.28, 31.98], [2.58, 10.29, 30.09], [0.01, 10.28, 28.2], [2.58, 10.28, 26.35], [0.01, 10.25, 24.49], [2.7, 10.41, 22.3], [0.01, 10.19, 20.71], [-2.57, 5.13, 33.69], [2.58, 12.85, 31.98], [-2.56, 5.15, 30.09], [-5.14, 5.14, 28.2], [-2.56, 5.14, 26.35], [2.6, 12.84, 24.44], [-2.68, 5.02, 22.31], [-5.4, 5.4, 20.51], [0.01, 7.71, 33.69], [-2.56, 7.71, 31.98], [0.01, 7.72, 30.09], [-2.56, 7.71, 28.2], [0.01, 7.71, 26.35], [-2.53, 7.71, 24.49], [0.01, 7.72, 22.6], [-2.48, 7.7, 20.72]], "relaxed_positions_A": [[-3.86, 3.86, 6.95], [-1.93, 5.79, 6.63], [-1.93, 5.79, 9.51], [-3.86, 3.86, 9.58], [-3.86, 3.86, 12.3], [-1.93, 5.79, 12.3], [-1.93, 5.78, 15.11], [3.86, 11.57, 15.0], [3.86, 11.57, 17.68], [-1.9, 5.81, 17.94], [-3.86, 7.72, 6.95], [-1.93, 9.65, 6.63], [-1.93, 9.65, 9.51], [-3.86, 7.72, 9.58], [-3.86, 7.72, 12.3], [-1.93, 9.65, 12.3], [-1.93, 9.65, 15.11], [-3.86, 7.72, 14.98], [-3.89, 7.72, 17.62], [-1.9, 9.62, 17.93], [-0.0, 0.0, 6.95], [1.93, 1.93, 6.63], [-5.79, 9.65, 9.51], [-0.0, 0.0, 9.58], [0.0, 0.0, 12.3], [1.93, 1.93, 12.3], [-5.77, 9.66, 15.07], [-7.72, 7.72, 15.04], [-7.71, 7.71, 17.8], [-5.77, 9.66, 17.79], [-0.0, 3.86, 6.95], [1.93, 5.79, 6.63], [1.93, 5.79, 9.51], [-0.0, 3.86, 9.58], [0.0, 3.86, 12.3], [1.93, 5.79, 12.3], [1.93, 5.78, 15.11], [0.0, 3.86, 14.98], [0.0, 3.83, 17.62], [1.91, 5.81, 17.94], [-0.0, 7.72, 6.95], [1.93, 9.65, 6.63], [1.93, 9.65, 9.51], [-0.0, 7.72, 9.58], [0.0, 7.72, 12.3], [1.93, 9.65, 12.3], [1.93, 9.65, 15.11], [0.0, 7.72, 15.0], [0.0, 7.71, 17.71], [1.91, 9.62, 17.94], [-0.0, 11.58, 6.95], [-5.79, 5.79, 6.63], [1.93, 13.51, 9.51], [-0.0, 11.58, 9.58], [0.0, 11.58, 12.3], [1.93, 13.51, 12.3], [-5.77, 5.77, 15.07], [0.0, 11.57, 14.98], [0.0, 11.6, 17.62], [-5.77, 5.77, 17.79], [3.86, 3.86, 6.95], [5.79, 5.79, 6.63], [-1.93, 13.51, 9.51], [3.86, 3.86, 9.58], [3.86, 3.86, 12.3], [5.79, 5.79, 12.3], [-1.95, 13.49, 15.07], [3.86, 3.86, 15.0], [-3.86, 11.57, 17.68], [-1.94, 13.49, 17.79], [3.86, 7.72, 6.95], [-1.93, 1.93, 6.63], [5.79, 9.65, 9.51], [3.86, 7.72, 9.58], [3.86, 7.72, 12.3], [5.79, 9.65, 12.3], [-1.95, 1.95, 15.07], [3.86, 7.72, 14.98], [3.89, 7.72, 17.62], [-1.94, 1.94, 17.79], [5.15, 7.7, 33.4], [2.58, 7.71, 31.7], [5.15, 7.72, 29.81], [2.58, 7.71, 27.91], [5.15, 7.71, 26.07], [2.56, 7.71, 24.31], [4.95, 7.71, 22.55], [2.47, 7.71, 20.7], [0.0, 2.56, 33.4], [5.15, 10.28, 31.7], [0.01, 2.57, 29.81], [-2.57, 2.57, 27.91], [0.01, 2.57, 26.07], [5.12, 10.31, 24.24], [0.01, 2.76, 22.56], [-2.22, 2.23, 20.48], [2.58, 5.13, 33.4], [0.01, 5.13, 31.7], [2.58, 5.14, 29.81], [0.01, 5.14, 27.91], [2.58, 5.14, 26.07], [0.01, 5.16, 24.31], [2.77, 4.95, 22.02], [0.01, 5.25, 20.71], [0.0, 12.85, 33.4], [-2.57, 12.85, 31.7], [0.01, 12.86, 29.81], [-2.57, 12.86, 27.91], [0.01, 12.86, 26.07], [-2.6, 12.83, 24.24], [0.01, 12.66, 22.56], [-2.22, 13.2, 20.48], [-5.14, 7.7, 33.4], [0.01, 15.42, 31.7], [-5.14, 7.72, 29.81], [-7.71, 7.71, 27.91], [-5.14, 7.71, 26.07], [0.01, 15.43, 24.4], [-4.94, 7.71, 22.56], [-7.71, 7.71, 21.37], [-2.57, 10.28, 33.4], [-5.14, 10.28, 31.7], [-2.57, 10.29, 29.81], [-5.14, 10.28, 27.91], [-2.57, 10.28, 26.07], [-5.11, 10.31, 24.24], [-2.75, 10.47, 22.03], [-5.48, 9.94, 20.48], [2.58, 10.28, 33.4], [0.01, 10.28, 31.7], [2.58, 10.29, 29.81], [0.01, 10.28, 27.91], [2.58, 10.28, 26.07], [0.01, 10.26, 24.31], [2.77, 10.47, 22.01], [0.01, 10.18, 20.71], [-2.57, 5.13, 33.4], [2.58, 12.85, 31.7], [-2.57, 5.14, 29.81], [-5.14, 5.14, 27.91], [-2.57, 5.14, 26.07], [2.61, 12.82, 24.24], [-2.75, 4.96, 22.03], [-5.48, 5.48, 20.48], [0.0, 7.7, 33.4], [-2.57, 7.71, 31.7], [0.01, 7.72, 29.81], [-2.57, 7.71, 27.91], [0.01, 7.71, 26.07], [-2.55, 7.71, 24.31], [0.01, 7.71, 22.63], [-2.46, 7.71, 20.71]], "largest_force_eV_per_A": 0.049}, "notes_on_the_results": {"known_limit": "Where our DFT code holds a lanthanide's 4f shell in the core, it uses pslibrary's PAW files with an added f projector. That projector was set by agreement with VASP, so a repeat in VASP isn't wholly independent. Where a line on other endings gives only their values, their warnings weren't printed. Such an ending may have a field, charge in its bands, next to no gap or rearranged atoms, as about half of those in a test of junctions did. "}, "run_times": ["structure search with the learned potential PET-MAD and D3 (152 atoms): 123 s on 16 vCPUs (AMD EPYC).", "r²SCAN+rVV10 relaxation of a slab in our DFT code, 4 runs (72 to 152 atoms): 67 to 494 s each on 16 vCPUs (AMD EPYC).", "r²SCAN+rVV10 single point of a slab in our DFT code (152 atoms): 284 s on 60 vCPUs (AMD EPYC).", "r²SCAN+rVV10 single point of a slab in our DFT code, 3 runs (72 to 80 atoms): 84 to 427 s each on 16 vCPUs (AMD EPYC, Intel Xeon).", "r²SCAN+rVV10 relaxation of a slab in our DFT code (152 atoms): 1,086 s on 16 vCPUs (AMD EPYC).", "r²SCAN+rVV10 single point of a slab in our DFT code (152 atoms): 1,076 s on 60 vCPUs (AMD EPYC)."]}